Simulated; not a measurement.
{"series": "Ni(tmeda)Cl* + AlH(CH3)2Cl* → Ni(tmeda)(CH3)Cl* + AlH(CH3)Cl* (tmeda is tetramethylethylenediamine, C6H16N2), on the clean faces of conductors", "what_changes": "the face", "about": "These values are gathered from the members' own records, and the series may have further members that aren't given here. A pair of members is compared in the methods that have both. The methods disagree on it if two put it in opposite orders, each by more than any stated margin, and it's otherwise too close to tell if one is within that margin. Signs are counted likewise. A percentage is null where the mean size is within the margin. Agreement between methods doesn't show that they're right.", "quantities": [{"quantity": "the reaction's energy, in eV", "methods_and_checks": ["Plane-wave PAW DFT. rev-vdW-DF2 made the structures and vibrations, from starts that learned potentials proposed, and r²SCAN+rVV10, optB88-vdW and RPBE are single points on those structures. optB88-vdW is close kin to rev-vdW-DF2, so their agreement shows little, and RPBE has no dispersion, so it binds large fragments too weakly. A star marks what is adsorbed. Each fragment is alone in its cell on a clean face, where a film that grows is crowded and rough. Energies are electronic, with no zero-point energy unless they say so. Against 9 binding energies of H, O and small molecules on Ru, Rh and Ir, derived from measurements, the mean absolute error was 0.33 eV (29% of the mean size) in rev-vdW-DF2, 0.49 (43%) in r²SCAN+rVV10, 0.33 (29%) in optB88-vdW and 0.29 (25%) in RPBE. In rev-vdW-DF2, all of them were too strong. RPBE's error is mostly that of NH₃ and two alkanes, which it binds too weakly or not at all. In rev-vdW-DF2, 7 differences between them of over 0.2 eV (0.61 on average) were 25% off, and 100% had the right sign. So rev-vdW-DF2 missed our pass mark (0.2 eV and 25%, with differences under 50% off and 85% right in sign). Trends between faces are barely tested. No measured case had a halogen, a precursor or a large ligand, or was on Mo or a compound. In all 26 whole reactions that were checked against tabulated enthalpies (of metal halides, carbonyls and RuO₄), all four methods put the way from the gaseous precursor to the film too far uphill, by a mean 1.6 to 1.9 eV a molecule (47% to 57% of the mean size). Their spread doesn't show this error, and how it's shared among the steps is unknown."], "members": [{"member": "NiAl(100)", "rev-vdW-DF2": 0.8, "r²SCAN+rVV10": 0.79, "optB88-vdW": 0.75, "RPBE": 0.37}, {"member": "NiAl(110)", "note": "Ni(tmeda)(CH3)Cl* is 0.14 eV higher in rev-vdW-DF2 in the lowest pose found with no bond past the usual limit.", "rev-vdW-DF2": 0.15, "r²SCAN+rVV10": -0.12, "optB88-vdW": 0.32, "RPBE": 0.12}, {"member": "Ni₂Al₃(10-11)", "rev-vdW-DF2": 0.27, "r²SCAN+rVV10": 0.32, "optB88-vdW": 0.3, "RPBE": 0.49}]}, {"quantity": "the barrier, as the rise from the reactants to the highest of them, the top and the products, in eV"}]}